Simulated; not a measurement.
{"title": "Be dissolved in ZrC", "series": ["Be in conducting carbides, between the sites", "Be in conducting carbides, on a metal's site", "Be in conducting carbides, on a non-metal's site", "Guests in ZrC, between the sites", "Guests in ZrC, on the C site", "Guests in ZrC, on the Zr site"], "method": "Plane-wave PAW DFT in our DFT code, in a neutral periodic cell of the ideal crystal, of fixed size, at 0 K, with no zero-point energy or spin–orbit coupling. The learned potential PET-OMat-S 1.0 proposed starting structures, and gives none of the values. r²SCAN relaxed them with quicker settings: a 2×2×2 k-mesh, a smearing of 0.2 eV, coarser grids, larger cores for a host's late metals, and plane waves that fade out around 390 eV. r²SCAN's energies are single points at those structures, on a 5×5×5 mesh (interpolated from a coarser one) with that cutoff at 390 eV and a search for lower electronic and magnetic states, and are extrapolated from a smearing of 0.1 eV to none. PBEsol, RPBE and optB86b-vdW gave single points on the coarse mesh, with spin only where r²SCAN has moments and with those structures stretched to each one's own lattice, and take r²SCAN's correction for the mesh.", "definitions": "A solution energy is that of putting one guest atom in the crystal, and is positive where that costs energy. The guest comes from hexagonal close-packed Be. A removed host atom goes to a reservoir at either of two limits. Each is where the host meets that pure element (hexagonal close-packed Zr; diamond) or, if that comes first, where the other element's vacancies cost nothing. Each method has its own limits, which are named as in r²SCAN. These are outer bounds, which ignore antisites, the host's other compounds and any that the guest would form. A relaxation volume is by how much the defect would swell a free crystal, from the cell's pressure. The strain energy is roughly what that swelling would take off the solution energy, and hasn't been taken off. A route's highest saddle includes the making of any vacancy, and so is its activation energy in equilibrium, along its easiest direction. Routes and sites that aren't listed aren't compared, and may be lower.", "known_errors": "These solution energies haven't been checked against measurements. Interstitials' barriers in compounds haven't been checked against measurements. In compounds, activation energies were on average 51% off the measured ones, and 9 of 10 were too high. That misses our mark for the values. In tests, a final mesh 1.6 times as dense moved 9 solution energies by 0.03 eV on average (0.9% of their size, and 0.06 eV at most). Cells of twice the size moved 15 solution energies by 0.05 eV on average (1.4% of their size, and 0.19 eV at most). VASP in our DFT code's place moved 9 solution energies by 0.01 eV on average (0.3% of their size, and 0.03 eV at most).", "doubts": ["Some of these results are doubtful; see the notes after them."], "host": {"name": "ZrC", "structure": "rock salt", "space_group": "Fm-3m (225)", "r²SCAN lattice constants, Å": [4.712, 4.712, 4.712], "r²SCAN bulk modulus, GPa": 230, "supercell": "128 sites, at least 13.33 Å from their images", "formation energy, eV per atom": {"r²SCAN": -1.06, "PBEsol": -0.93, "RPBE": -0.92, "optB86b-vdW": -0.99}, "r²SCAN mean Bader charges, e": {"Zr": 2.0, "C": -2.0}, "r²SCAN chemical potentials, in eV from the pure elements'": {"Zr-rich (where C vacancies cost nothing)": {"Zr": -0.98, "C": -1.14}, "C-rich": {"Zr": -2.13, "C": 0.0}}}, "sites": {"on the Zr site": {"solution energy, eV": {"against pure Zr": {"r²SCAN": 6.56, "PBEsol": 6.49, "RPBE": 6.08, "optB86b-vdW": 6.35}, "Zr-rich (where C vacancies cost nothing)": {"r²SCAN": 5.58, "PBEsol": 5.59, "RPBE": 5.11, "optB86b-vdW": 5.56}, "C-rich": {"r²SCAN": 4.44, "PBEsol": 4.62, "RPBE": 4.24, "optB86b-vdW": 4.37}}, "agreement": "r²SCAN, PBEsol, RPBE and optB86b-vdW put its value against pure Zr from 6.08 to 6.56 eV, a spread of 7% of r²SCAN's value.", "in r²SCAN": {"guest's nearest atoms' distances, Å": {"C": [1.95, 1.95, 1.95]}, "guest's Bader charge, e": 1.68, "guest's Bader volume, Å³": 2.4, "guest's moment, μB": 0.0, "relaxation volume, Å³": -2.5, "those distances in the perfect crystal, Å": {"C": [2.36, 2.36, 2.36, 2.36, 2.36, 2.36]}, "guest's distance from the site, Å": 0.8, "largest move of a host atom, Å": 0.1, "strain energy of the fixed cell, eV": 0.0, "atoms around the guest (x y z from it, Å)": "C 0.41 0.41 1.86; C 0.42 -1.86 -0.42; C -1.86 0.42 -0.42; Zr 0.45 -1.90 1.90; Zr -1.90 0.45 1.90; Zr -1.90 -1.90 -0.46; C 2.92 0.46 -0.46; C 0.45 2.92 -0.46; C 0.46 0.46 -2.92; C -1.91 -1.91 1.91; Zr 2.80 0.46 1.85; Zr 0.45 2.80 1.85; Zr 2.80 -1.85 -0.46; Zr -1.85 2.80 -0.46; Zr 0.45 -1.85 -2.80; Zr -1.85 0.46 -2.81"}}, "on the C site": {"solution energy, eV": {"against pure C": {"r²SCAN": 3.06, "PBEsol": 2.67, "RPBE": 2.64, "optB86b-vdW": 2.8}, "Zr-rich (where C vacancies cost nothing)": {"r²SCAN": 1.92, "PBEsol": 1.7, "RPBE": 1.77, "optB86b-vdW": 1.61}, "C-rich": {"r²SCAN": 3.06, "PBEsol": 2.67, "RPBE": 2.64, "optB86b-vdW": 2.8}}, "agreement": "r²SCAN, PBEsol, RPBE and optB86b-vdW put its value against pure C from 2.64 to 3.06 eV, a spread of 14% of r²SCAN's value.", "in r²SCAN": {"guest's nearest atoms' distances, Å": {"Zr": [2.49, 2.49, 2.49, 2.49, 2.49, 2.49]}, "guest's Bader charge, e": -0.73, "guest's Bader volume, Å³": 13.4, "guest's moment, μB": 0.0, "relaxation volume, Å³": 6.2, "those distances in the perfect crystal, Å": {"Zr": [2.36, 2.36, 2.36, 2.36, 2.36, 2.36]}, "guest's distance from the site, Å": 0.0, "largest move of a host atom, Å": 0.13, "strain energy of the fixed cell, eV": 0.02, "atoms around the guest (x y z from it, Å)": "Zr 0.00 -2.49 0.00; Zr 0.00 0.00 2.49; Zr 2.49 0.00 0.00; Zr -2.49 0.00 0.00; Zr 0.00 0.00 -2.49; Zr 0.00 2.49 0.00; C 0.00 -2.36 -2.36; C -2.36 -2.36 0.00; C -2.36 0.00 -2.36; C 2.36 0.00 2.36; C 2.36 2.36 0.00; C 0.00 2.36 2.36; C 0.00 -2.36 2.36; C 2.36 -2.36 0.00; C 2.36 0.00 -2.36; C -2.36 0.00 2.36; C -2.36 2.36 0.00; C 0.00 2.36 -2.36"}}, "added, as an interstitial": {"solution energy, eV": {"r²SCAN": 2.49, "PBEsol": 2.42, "RPBE": 2.42, "optB86b-vdW": 2.46}, "agreement": "r²SCAN, PBEsol, RPBE and optB86b-vdW put it from 2.42 to 2.49 eV, a spread of 3% of r²SCAN's value.", "in r²SCAN": {"form": "The guest lies off the sites, 2.03 Å from the nearest.", "guest's nearest atoms' distances, Å": {"C": [1.92, 1.92, 1.92, 1.93], "Zr": [2.25, 2.25, 2.25, 2.25]}, "guest's Bader charge, e": 1.56, "guest's Bader volume, Å³": 1.7, "guest's moment, μB": 0.0, "relaxation volume, Å³": 7.7, "atoms around the guest (x y z from it, Å)": "C 1.11 1.11 -1.11; C -1.11 1.11 1.11; C 1.11 -1.11 1.11; C -1.12 -1.12 -1.12; Zr 1.30 1.30 1.30; Zr -1.30 1.29 -1.30; Zr -1.30 -1.30 1.29; Zr 1.29 -1.30 -1.30", "strain energy of the fixed cell, eV": 0.03}}}, "compared": {"Zr-rich (where C vacancies cost nothing)": {"lowest of these sites": {"r²SCAN": "C site", "PBEsol": "C site", "RPBE": "C site", "optB86b-vdW": "C site"}, "each route's highest saddle over the guest on its lowest site, or in a pair with a vacancy where that lies lower, eV": {"as an interstitial": {"r²SCAN": 2.13, "PBEsol": 2.41, "RPBE": 2.18, "optB86b-vdW": 2.44}, "by Zr vacancies": {"r²SCAN": 12.39, "PBEsol": 12.48, "RPBE": 11.17, "optB86b-vdW": 12.87}, "by C vacancies": {"r²SCAN": 2.23, "PBEsol": 2.29, "RPBE": 2.04, "optB86b-vdW": 2.31}}, "such a pair's depth under the lowest site, with its vacancy paid for and with no clusters, eV": {"on C sites": {"r²SCAN": 0.07, "PBEsol": 0.07, "RPBE": 0.06, "optB86b-vdW": 0.07}}, "lowest of these routes": {"r²SCAN": "as an interstitial", "PBEsol": "by C vacancies", "RPBE": "by C vacancies", "optB86b-vdW": "by C vacancies"}}, "C-rich": {"lowest of these sites": {"r²SCAN": "interstitial", "PBEsol": "interstitial", "RPBE": "interstitial", "optB86b-vdW": "interstitial"}, "each route's highest saddle over the guest on its lowest site, eV": {"as an interstitial": {"r²SCAN": 1.5, "PBEsol": 1.62, "RPBE": 1.46, "optB86b-vdW": 1.52}, "by Zr vacancies": {"r²SCAN": 9.47, "PBEsol": 9.76, "RPBE": 8.7, "optB86b-vdW": 9.58}, "by C vacancies": {"r²SCAN": 3.88, "PBEsol": 3.44, "RPBE": 3.08, "optB86b-vdW": 3.76}}, "lowest of these routes": {"r²SCAN": "as an interstitial", "PBEsol": "as an interstitial", "RPBE": "as an interstitial", "optB86b-vdW": "as an interstitial"}}}, "notes_on_the_results": {"doubts": ["The route by Zr vacancies has doubts, which its own record lists."]}, "run_times": ["r²SCAN relaxation of the perfect supercell, in our DFT code (128 atoms): 56 s on 16 vCPUs (AMD EPYC).", "r²SCAN single points at the full cutoff, on the fine mesh with a search for lower electronic states, and on the coarse mesh, in our DFT code (128 atoms): 667 s on 16 vCPUs (AMD EPYC).", "single points in PBEsol, RPBE, optB86b-vdW, in our DFT code (128 atoms): 83 s on 8 vCPUs (AMD EPYC).", "relaxations of a reference crystal or molecule in each functional, in our DFT code, 8 runs (2 to 8 atoms): 4 to 13 s each on 8 vCPUs (AMD EPYC).", "a search for single sites' forms with the learned potential PET-OMat-S 1.0, which only proposes structures, 2 runs (128 atoms): 40 to 77 s each on 4 vCPUs (Intel Xeon).", "r²SCAN relaxations of one site, in our DFT code, 2 runs (128 atoms): 94 to 118 s each on 8 vCPUs (AMD EPYC 9755).", "r²SCAN single points at the full cutoff, on the fine mesh with a search for lower electronic states, and on the coarse mesh, in our DFT code, 4 runs (128 to 129 atoms): 27 to 35 s each on one H100.", "single points in PBEsol, RPBE, optB86b-vdW, in our DFT code, 3 runs (128 to 129 atoms): 9 to 13 s each on one H100.", "a search for forms and paths with the learned potential PET-OMat-S 1.0, which only proposes structures (129 atoms): 354 s on 8 vCPUs (AMD EPYC).", "a stretch of the search for the lowest path, which is many r²SCAN relaxations and elastic bands, in our DFT code (129 atoms): 45 s on one H100."]}